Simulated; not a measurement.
{"formula": "Sr2Cu6P3", "space_group": "P-62m", "property": "Bader charges", "method": {"name": "r²SCAN, with Bader's analysis of the density", "program": "our DFT code", "known_error": "In our tests on over 100 crystals, our DFT code's and VASP's mean charges of an element differed by 0.01 e in the median, and by about 0.3 e at most, in perchlorates, where our DFT code's match a calculation with all the electrons."}, "notes": ["Sites are numbered by element in the order of the structure's list, and are given only where an element's atoms differ by 0.05 e or more.", "A Bader charge is not an oxidation state: in a salt it's usually smaller, and in an alloy it also counts how the atoms share the space.", "Our own script averages the atoms' charges, and gives any maximum of the density on a bond between two like atoms of a non-metal or metalloid to those atoms.", "Electrons between the atoms, as in an electride, count as an atom's unless the density has a maximum there."], "values": {"mean_charges_e": {"Sr": 1.44, "Cu": 0.07, "P": -1.11}, "charges_of_unlike_sites_e": {"Cu1": 0.01, "Cu2": 0.14}, "mean_basin_volumes_Å3": {"Sr": 18.5, "Cu": 14.3, "P": 23.8}}, "structure": {"cell": {"a": 7.444, "c": 4.051}, "sites": [["Sr", "2c", "1/3", "2/3", 0], ["Cu", "3f", 0.1954, 0, 0], ["Cu", "3g", 0.7677, 0, 0.5], ["P", "3g", 0.3482, 0, 0.5]], "relaxed_in": "r²SCAN", "starting_structure": "a calculated one from the Alexandria database"}, "ground_state": {"method": "r²SCAN", "program": "our DFT code", "energy_above_hull_meV_per_atom": 52, "magnetic_order": "none"}, "run_times": {"this_property": ["Our DFT code, r²SCAN single point with Bader charges (11 atoms, 588 k-points): 44 s on 4 vCPUs (AMD EPYC)."]}}